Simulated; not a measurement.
{"formula": "LiAcIr2Ga2", "space_group": "P-3m1", "property": "Mössbauer parameters", "of": {"nucleus": "193Ir"}, "method": {"name": "r²SCAN", "program": "dft", "known_error": "These runs use's own PAW data, which differ from the ground state's."}, "notes": ["Spin–orbit coupling is left out, which can move the gradients at and beside Ir. In our tests it moved some heavy elements' by next to nothing, and Bi's in Bi₂Se₃ by over half."], "values": {"sites": {"Ir": {"isomer_shift_mm_per_s": 1.29, "quadrupole_splitting_mm_per_s": 1.35, "Vzz_1e21_V_per_m2": 8.77, "asymmetry": 0, "Vzz_axis": "along c (towards a neighbouring Ga)"}}}, "structure": {"cell": {"a": 4.301, "c": 7.167}, "sites": [["Li", "1a", 0, 0, 0], ["Ac", "1b", 0, 0, 0.5], ["Ir", "2d", "1/3", "2/3", 0.2023], ["Ga", "2d", "1/3", "2/3", 0.8421]], "relaxed_in": "r²SCAN", "starting_structure": "a calculated one from the Alexandria database"}, "ground_state": {"method": "r²SCAN", "program": "dft", "energy_above_hull_meV_per_atom": 0, "magnetic_order": "none"}, "notes_on_the_results": {"notes": ["The parameters are for atoms at rest. Velocities are for the γ ray of 73 keV. The splitting has the sign of eQVzz, for the ground level's tabulated quadrupole moment Q of +751 mb (Stone, IAEA, INDC(NDS)-0833, 2021).", "By Löwdin's projections in the DFT code, Ir's d orbitals hold 8.21 electrons, and dxy + dx²−y² − (dxz + dyz)/2 − dz² is −0.05, with z along the axis of Vzz. These counts move charge from anions to cations, so they compare only between sites with like neighbours, and to about 0.03 electron. A positive imbalance makes Vzz more positive, but uneven p orbitals, which aren't counted, often outweigh it.", "The isomer shift is against Ir metal, from the density at the nucleus by a straight line that is fitted to the measured shifts of 7 sites. So few sites make the known error itself unsure, and five of them are complex ions, which we calculated in salts of our own choice."]}, "run_times": {"this_property": ["r²SCAN single point with electric field gradients (6 atoms, 4,356 k-points): 26 s on 4 vCPUs (Intel Xeon).", "r²SCAN single point with electric field gradients on a coarser k-mesh as a check (6 atoms, 1,944 k-points): 37 s on 4 vCPUs (Intel Xeon).", "r²SCAN single point (6 atoms, 972 k-points): 29 s on 4 vCPUs (Intel Xeon).", "Together these used 6.1 vCPU-minutes."]}}